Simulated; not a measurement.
{"formula": "Mg4PdIn2", "space_group": "Cmmm", "property": "electric field gradients and quadrupole couplings", "method": {"name": "r²SCAN", "program": "our DFT code", "known_error": "In our tests on 74 crystals, 83 quadrupole couplings of various elements lay typically 10% from the measured ones, and within 25% four times in five, though small ones can be far off."}, "notes": ["The gradients are for atoms at rest. Vzz is the tensor's principal value of largest size. A coupling is the size of eQVzz/h, for the isotope's tabulated quadrupole moment Q (Stone, IAEA, INDC(NDS)-0833, 2021). A site's number counts its element's sites in the structure's order.", "Spin–orbit coupling is left out, which can move the gradients at and beside In. In our tests it moved some heavy elements' by next to nothing, and Bi's in Bi₂Se₃ by over half.", "The gradient at Pd is what is left of large parts that cancel. In our repeats of gradients over 0.3 × 10²¹ V/m² that passed our other checks, our DFT code's and VASP's sizes differed by over a quarter at 3 of 36 sites of Pd and 12 of 55 of Pt."], "caution": "Some of these results are doubtful; see the notes after them.", "values": {"sites": {"Mg1": {"Vzz_1e21_V_per_m2": -1.97, "asymmetry": 0.97, "isotope": "25Mg", "quadrupole_coupling_size_MHz": 9.48, "highest_NQR_line_MHz": 2.52}, "Mg2": {"Vzz_1e21_V_per_m2": -0.72, "asymmetry": 0.72, "isotope": "25Mg", "quadrupole_coupling_size_MHz": 3.47, "highest_NQR_line_MHz": 0.961}, "Pd": {"Vzz_1e21_V_per_m2": -2.86, "asymmetry": 0.38, "isotope": "105Pd", "quadrupole_coupling_size_MHz": 45.7, "highest_NQR_line_MHz": 13.4}, "In": {"Vzz_1e21_V_per_m2": -7.92, "asymmetry": 0.83, "Vzz_axis": "along b", "isotope": "115In", "quadrupole_coupling_size_MHz": 148, "highest_NQR_line_MHz": 23.2}}}, "structure": {"cell": {"a": 7.424, "b": 8.7, "c": 4.611}, "sites": [["Mg", "4e", 0.25, 0.25, 0], ["Mg", "4j", 0, 0.195, 0.5], ["Pd", "2a", 0, 0, 0], ["In", "4h", 0.3053, 0, 0.5]], "relaxed_in": "r²SCAN", "starting_structure": "a calculated one from the Alexandria database"}, "ground_state": {"method": "r²SCAN", "program": "our DFT code", "energy_above_hull_meV_per_atom": 77, "magnetic_order": "none"}, "notes_on_the_results": {"notes": ["By Löwdin's projections, In's p orbital along the axis of Vzz holds 1.22 electrons, and the two across it 0.95 each on average. These counts move charge from anions to cations, so they compare only between sites with like neighbours, and to about 0.03 electron. In our tests such counts followed large changes of a gradient, but not always those of about 10%.", "At Mg1, Mg2 and Pd, a coarser mesh of k-points may change the gradient by up to a quarter, or by 0.04 × 10²¹ V/m² where it is small.", "Where the asymmetry is near 1, Vzz's sign and axis say little."]}, "run_times": {"this_property": ["Our DFT code, r²SCAN single point with electric field gradients, 2 runs (7 atoms): 6 s (1,296 k-points) and 14 s (2,592 k-points) on 16 vCPUs (AMD EPYC).", "Our DFT code, r²SCAN single point (7 atoms, 588 k-points): 32 s on 4 vCPUs (Intel Xeon).", "Together these used 7.5 vCPU-minutes."]}}